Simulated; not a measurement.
{"formula": "KBeTiTe3", "space_group": "P2_1/m", "property": "plasma frequency and Fermi velocity", "method": {"name": "r²SCAN+rVV10", "program": "The DFT code and BoltzTraP2 26.3.1", "known_error": "In our tests on 28 metals, its plasma frequencies missed the measured ones by 13% in the median and were mostly too high, most of all in the magnets Fe and FeSn, at 1.7 and 2.6 times the measured."}, "notes": ["BoltzTraP2 interpolated the bands from 462 irreducible k-points. The sums over the Fermi surface are at 300 K, without spin–orbit coupling. The plasma frequency is Drude's, unscreened. All electrons are taken to have one mean free path λ, which isn't calculated. Correlations that make electrons heavier are left out.", "These are the figures of the magnetic order that is given, and can change much with that order.", "The remaining notes are on the crystal's structure and ground state.", "r²SCAN+rVV10 can give a metal moments that are too large, or that the real one lacks, and can choose the wrong order."], "caution": "Some of these results are doubtful; see the notes after them.", "values": {"plasma_frequency_eV": 0.43, "rms_fermi_velocity_1e5_m_per_s": 1.3, "resistivity_times_mean_free_path_1e-16_ohm_m2": 400, "lowest_plasma_frequency_eV": 0.15, "highest_plasma_frequency_eV": 0.68, "resistivity_times_mean_free_path_along_best_axis_1e-16_ohm_m2": 192, "resistivity_times_mean_free_path_along_worst_axis_1e-16_ohm_m2": null, "spin_polarisation_of_current_percent": 100}, "structure": {"cell": {"a": 9.495, "b": 4.005, "c": 9.757, "beta": 111.46}, "sites": [["K", "2e", 0.1879, 0.25, 0.2341], ["Be", "2e", 0.0771, 0.25, 0.5946], ["Ti", "2e", 0.6408, 0.25, 0.1236], ["Te", "2e", 0.138, 0.25, 0.8586], ["Te", "2e", 0.5369, 0.25, 0.8222], ["Te", "2e", 0.7961, 0.25, 0.4602]], "relaxed_in": "r²SCAN+rVV10", "starting_structure": "a calculated one from the Alexandria database"}, "ground_state": {"method": "r²SCAN+rVV10", "program": "dft", "energy_above_hull_meV_per_atom": 20, "magnetic_order": "ferromagnetic", "kind_of_order_is_decided_in_this_method": false}, "notes_on_the_results": {"notes": ["The plasma frequency is 0.68 eV along b, 0.29 at 19° from the normal to the bc plane and 0.15 at 19° from c, with a root mean square of 0.43.", "The resistivity times λ is 192 × 10⁻¹⁶ Ω m² along b, 566 at 12° from [101] and 1900 at 11° from [10−1], with a harmonic mean of 400. A product of over 999 isn't given as a value, since it is only rough, and the k-mesh's noise can make it far too low.", "The mean plasma frequency is 0.43 eV for the majority spin and 0.00 eV for the minority spin, which add in squares. In these sums the two spins have 0.12 and 0.00 states per eV and atom. With one relaxation time, the current's spin polarisation is 100%, in favour of the majority spin.", "A plasma frequency under 0.2 eV may be mostly the k-mesh's noise.", "In this method it has few carriers, whose number rests on a slight overlap of the bands, so these figures are only rough.", "The remaining notes are on the crystal's structure and ground state.", "The magnetic order is undecided, since the lowest states are too close to rank with confidence.", "The ground state's bands, in r²SCAN+rVV10, touch or overlap only slightly, and that functional can close a real gap."]}, "run_times": {"this_property": ["r²SCAN+rVV10 single point with band energies, 5 runs (12 atoms, 280 k-points, spin-polarised): from 57 s (bands at 65 k-points) to 2.3 min (bands at 320 k-points) on 16 vCPUs (Intel Xeon), summing to 7.8 min.", "BoltzTraP2, band interpolation and Boltzmann transport, 3 runs (12 atoms, 7 bands): from 2 s (172 irreducible k-points) to 3 s (462 irreducible k-points) on 4 vCPUs (AMD EPYC), summing to 8 s.", "Together these used 2.1 vCPU-hours."]}}